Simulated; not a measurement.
{"formula": "KOH", "space_group": "P2_1/c", "property": "the cohesive energy, and the share of it that comes from correlation", "method": {"name": "AFQMC on cohesion, starting from the crystal as relaxed in r²SCAN", "program": "Our DFT code; VASP 6.6.1", "as_run": ["Our DFT code calculated the energy by auxiliary-field quantum Monte Carlo (AFQMC) for the structure that r²SCAN relaxed, in a supercell of 12 atoms at one k-point, with a basis made from PBEsol's orbitals. VASP carried it to the infinite crystal by the random-phase approximation (RPA) on Hartree–Fock orbitals."], "by_quantity": ["cohesive energy: AFQMC"], "in_general": "Auxiliary-field quantum Monte Carlo (AFQMC), without a constraint, in a supercell of up to 168 electrons, carried to the infinite crystal by Hartree–Fock and the random-phase approximation (RPA). It leaves out vibrations and spin–orbit coupling. Our DFT code does the random walk, with harder atomic datasets than a ground state's, at their own cutoff. VASP gives Hartree–Fock and the RPA. Our own scripts choose the supercells, extrapolate in the basis and the k-mesh, and add the parts.", "caveats": ["The error is judged from tests against measurements, the walk's noise and the supercell's shape.", "When hot, KOH is cubic, with its OH ions oriented at random. This is an ordered monoclinic form."]}, "notes": ["Our DFT code calculated the energy by auxiliary-field quantum Monte Carlo (AFQMC) for the structure that r²SCAN relaxed, in a supercell of 12 atoms at one k-point, with a basis made from PBEsol's orbitals. VASP carried it to the infinite crystal by the random-phase approximation (RPA) on Hartree–Fock orbitals.", "The error is judged from tests against measurements, the walk's noise and the supercell's shape. Much of it cancels between two forms of one formula, whose corrections have differed by about 0.02 eV per atom in our runs. The walk had 182 orbitals, and was carried to a complete basis by walking with more for each electron in the same cell. The last part of that way is by a rule that we fitted on smaller crystals and free atoms. It adds 0.36 eV per atom to the crystal's energy, which the free atoms' calculated part largely cancels."], "caution": "Some of these results are doubtful; see the notes after them.", "structure": {"cell": {"a": 5.609, "b": 3.967, "c": 7.843, "beta": 110.88}, "sites": [["K", "4e", 0.2201, 0.2486, 0.4308], ["O", "4e", 0.2889, 0.7309, 0.1997], ["H", "4e", 0.4318, 0.6129, 0.733]], "relaxed_in": "r²SCAN", "starting_structure": "a measured one, of the deuterated compound, from the Crystallography Open Database"}, "values": {"cohesive_energy_by_AFQMC_in_eV_per_atom": 3.45, "correction_by_AFQMC_to_the_cohesive_energy_in_eV_per_atom": 0, "share_of_the_cohesive_energy_that_comes_from_correlation_in_%": 38}, "notes_on_the_results": {"notes": ["Cohesive energy by AFQMC: 3.45 ± 0.09 eV per atom, from free atoms that are calculated in the same way, without zero-point motion.", "r²SCAN itself gives 3.45 eV per atom, so the correction by AFQMC is 0.00 ± 0.09.", "That correction is no more than its error, so it doesn't settle whether the two methods disagree.", "On the same structure, Hartree–Fock gives 2.14 eV per atom, and with the RPA's correlation on its orbitals it gives 3.18. The walk adds 0.27 to that, since the RPA overstates the free atoms' correlation more than the crystal's. So correlation gives 38 ± 2% of the cohesive energy."], "on_the_method": {"uncertainty_of_the_calculation": {"cohesive energy": "0.09 eV per atom"}}}, "run_times": {"this_calculation": ["Our DFT code, PBEsol ground state (12 atoms, 24 k-points): 3 s on 4 vCPUs (AMD EPYC).", "Our DFT code, free-projection AFQMC energy with its PBEsol orbitals, 2 runs (12 atoms, 1 k-point, 56 correlated electrons): 5.7 min (182 orbitals, statistical error of 0.5 meV per atom) and 24 min (336 orbitals, statistical error of 0.6 meV per atom) on 32 vCPUs (Intel Xeon)."]}}